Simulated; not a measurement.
{"formula": "ZnMn2Te4", "space_group": "Fd-3m", "property": "Bader charges", "method": {"name": "r²SCAN+rVV10, with Bader's analysis of the density", "program": "our DFT code", "known_error": "In our tests on over 100 crystals, our DFT code's and VASP's mean charges of an element differed by 0.01 e in the median, and by about 0.3 e at most, in perchlorates, where our DFT code's match a calculation with all the electrons."}, "notes": ["A Bader charge is not an oxidation state: in a salt it's usually smaller, and in an alloy it also counts how the atoms share the space.", "Our own script averages the atoms' charges, and gives any maximum of the density on a bond between two like atoms of a non-metal or metalloid to those atoms.", "Electrons between the atoms, as in an electride, count as an atom's unless the density has a maximum there.", "The values leave out spin–orbit coupling.", "The remaining notes are on the crystal's structure and ground state.", "r²SCAN+rVV10 can give a metal moments that are too large, or that the real one lacks, and can choose the wrong order."], "caution": "The crystal's structure or ground state is in some doubt; see the notes after the results.", "structure": {"origin_choice": 2, "cell": {"a": 11.463}, "sites": [["Zn", "8a", 0.125, 0.125, 0.125], ["Mn", "16d", 0.5, 0.5, 0.5], ["Te", "32e", 0.2571, 0.2571, 0.2571]], "relaxed_in": "r²SCAN+rVV10", "starting_structure": "a calculated one from the Materials Project"}, "values": {"mean_charges_e": {"Zn": 0.56, "Mn": 0.97, "Te": -0.62}, "mean_basin_volumes_Å3": {"Zn": 17.2, "Mn": 12.9, "Te": 36.3}}, "ground_state": {"method": "r²SCAN+rVV10", "program": "our DFT code", "energy_above_hull_meV_per_atom": 38, "magnetic_order": "ferromagnetic"}, "notes_on_the_results": {"notes": ["The remaining notes are on the crystal's structure and ground state.", "The Mn ions lie on a symmetry axis and, by a rough count from the net moment, may have their d level partly filled, and no run started from a Jahn–Teller distortion that alternates from ion to ion. So r²SCAN+rVV10 could have missed a gap that needs such a distortion, or an order of the orbitals or charges."]}, "run_times": {"this_property": ["Our DFT code, r²SCAN+rVV10 single point with Bader charges (14 atoms, 6×6×6 k-mesh, spin-polarised): 31 s on 16 vCPUs (AMD EPYC)."]}}